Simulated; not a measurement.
{"formula": "Ti4VS8", "space_group": "R-3m", "property": "relaxed structure and formation energy", "method": {"name": "r²SCAN", "program": "dft", "known_error": "On magnetic metals in our tests, it missed measured formation enthalpies by 0.08 eV per atom and volumes by 2% on average. Its competing phases and elements may have used one too. Put on one zero, their energies agreed within 0.13 meV per atom in nine of ten, but about one magnetic run in fifty ended in another state."}, "notes": ["A learned potential took the relaxation's first steps, and DFT finished it. No distortion of lower symmetry was looked for, except any that an order of spins or orbitals brings, so the crystal may be unstable against one.", "The hull is built from a list of measured and predicted phases of these elements, in the same method. Most of those were relaxed by a learned potential and then loosely by DFT, which in a few left the potential's cell as it was.", "In our tests the cohesive energies of 22 transition metals missed by 0.4 eV per atom on average, and a compound carries its elements' errors in proportion.", "The states at the Fermi level are averaged over about 0.1 eV.", "A label such as Ti1 counts that element's sites, in the structure's order.", "The formation energy is relative to ω-Ti (lower in r²SCAN than its usual form), bcc V and orthorhombic S₈.", "Without a U, r²SCAN can turn an insulating sulfide or selenide with moments into a metal, as r²SCAN did GaV₄S₈ in our tests, though most such metals had no gap in HSE06 either.", "r²SCAN can give a metal moments that are too large, or that the real one lacks, and can choose the wrong order."], "structure": {"cell": {"a": 6.876, "c": 17.48}, "sites": [["Ti", "3a", 0, 0, 0], ["Ti", "9e", 0.5, 0, 0], ["V", "3b", 0, 0, 0.5], ["S", "6c", 0, 0, 0.2542], ["S", "18h", 0.1664, 0.8336, 0.0823]], "relaxed_in": "r²SCAN", "before_relaxation": {"source": "a calculated one from the Alexandria database", "space_group": "R-3m", "cell": {"a": 6.84, "c": 17.244}, "sites": [["Ti", "3a", 0, 0, 0], ["Ti", "9e", 0.5, 0, 0], ["V", "3b", 0, 0, 0.5], ["S", "6c", 0, 0, 0.2525], ["S", "18h", 0.1657, 0.8343, 0.0848]]}}, "values": {"formation_energy_eV_per_atom": -1.519, "energy_above_hull_meV_per_atom": 38, "cohesive_energy_eV_per_atom": 5.14, "band_gap_eV": 0.0, "states_at_fermi_level_per_eV_per_atom": 0.35, "unenhanced_sommerfeld_coefficient_mJ_per_K2_per_mol_of_atoms": 0.83, "density_g_per_cm3": 3.47, "volume_Å3_per_atom": 18.35, "magnetic_order": "ferrimagnetic", "kind_of_order_is_decided_in_this_method": true, "net_moment_μB_per_formula_unit": 1.01, "dimensions_of_bonding": 3, "is_polar": false, "nearest_neighbours_Å": {"Ti–S": 2.42, "V–S": 2.47}, "neighbours": {"Ti1": "6 S at 2.45 Å [TiS₆ octahedron]", "Ti2": "6 S (2 at 2.42 and 4 at 2.45 Å) [TiS₆ octahedron]", "V": "6 S at 2.47 Å [VS₆ octahedron]", "S1": "3 Ti at 2.42 Å", "S2": "3 Ti at 2.45 Å and 1 V at 2.47 Å"}, "shortest_distances_of_other_pairs_Å": {"Ti–Ti": 3.44, "Ti–V": 3.53}, "lowest_mixture_of_other_formulas": [{"formula": "Ti5VS10", "space_group": "P-1", "share_of_atoms": 0.615, "formation_energy_eV_per_atom": -1.543, "structure_is_by_analogy": true}, {"formula": "Ti3VS6", "space_group": "R-3", "share_of_atoms": 0.385, "formation_energy_eV_per_atom": -1.562, "structure_is_from": "the Materials Project"}], "energy_above_that_mixture_meV_per_atom": 31}, "notes_on_the_results": {"notes": ["Through its 6 S, Ti1 shares edges with 6 Ti, and corners with 6 V. Through its 6 S, Ti2 shares edges with 6 Ti and 2 V. Through its 6 S, V shares edges with 6 Ti, and corners with 6 Ti.", "The crystal lies 38 meV per atom above another structure of this formula, one built by analogy with a form of FeTi₄S₈, in space group C2/m. That structure has a formation energy of −1.557 eV per atom and 18.2 Å³ per atom, and is listed with 13 atoms in its primitive cell. On its own mesh of k-points, that structure's gap is zero in r²SCAN (a full calculation may find another magnetic order, and a gap that differs by about 1 eV).", "The relaxed crystal is itself among the listed phases, one from Alexandria."]}, "run_times": {"relaxation_and_ground_state": ["The learned potential PET-OMat, first guess at the structure, which DFT may not use (13 atoms): 8 s on 4 vCPUs (AMD EPYC).", "r²SCAN single point (13 atoms, 50 k-points, spin-polarised): 27 s on 4 vCPUs (AMD EPYC).", "r²SCAN single point (13 atoms, 6×6×6 k-mesh, spin-polarised, light settings): 13 s on 16 vCPUs (AMD EPYC).", "r²SCAN relaxation, 5 runs (spin-polarised): from 17 s (13 atoms, 6×6×6 k-mesh, 6 steps) to 5.7 min (52 atoms, 98 k-points, 8 steps) on 16 vCPUs (AMD EPYC), summing to 16 min.", "r²SCAN single point, 2 runs (13 atoms, light settings): 13 s (6×6×6 k-mesh) and 13 s (108 k-points, spin-polarised) on 4 vCPUs (AMD EPYC).", "r²SCAN single point, 12 runs (spin-polarised): from 6 s (13 atoms, 108 k-points, light settings) to 96 s (52 atoms, 98 k-points) on 16 vCPUs (AMD EPYC), summing to 4.9 min.", "r²SCAN single point with band energies, 2 runs (13 atoms, 7×7×7 k-mesh, spin-polarised): 12 s (bands at 21 k-points) and 20 s (bands at 111 k-points) on 16 vCPUs (AMD EPYC).", "Together these used 6.0 vCPU-hours."]}}